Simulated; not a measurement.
{"formula": "Ru2Sb2O7", "space_group": "Fd-3m", "property": "refractive index and optical absorption", "method": {"name": "r²SCAN by independent particles, moved to HSE06's gap, without excitons, local fields, phonons or spin–orbit coupling", "program": "dft", "known_error": "In our tests on 54 crystals with direct gaps over 1.2 eV, it missed the refractive index measured below the gap by 3% on average, while Abbe numbers were about a quarter too high, and absorption near the edge was often only half the measured."}, "notes": ["If p, d or f levels of Sb form a band edge, spin–orbit coupling mixes them, which can brighten a weak or forbidden transition, though not one that parity forbids.", "The onsets share the error of HSE06's gap. In our tests on 13 compounds of Ru, Rh or Os without moments, to which it gave under 2.3 eV, HSE06's gap was always wider than the measured one, by 0.35 eV on average."], "caution": "Some of these results are doubtful; see the notes after them.", "values": {"refractive_index_at_long_wavelengths": 6.48, "electronic_permittivity": 42.0, "refractive_index_at_589_nm": 0.45, "abbe_number": null, "onset_of_direct_absorption_at_1_per_μm_eV": 0.77, "onset_above_band_gap_eV": 0.15, "onset_of_direct_absorption_at_10_per_μm_eV": 0.81, "direct_absorption_at_589_nm_per_μm": 71, "efficiency_of_an_ideal_solar_cell_0.5_μm_thick_by_direct_absorption_percent": 18.1}, "structure": {"origin_choice": 2, "cell": {"a": 10.075}, "sites": [["Ru", "16c", 0, 0, 0], ["Sb", "16d", 0.5, 0.5, 0.5], ["O", "8b", 0.375, 0.375, 0.375], ["O", "48f", 0.3368, 0.125, 0.125]], "relaxed_in": "r²SCAN", "starting_structure": "a guess, made by putting other elements into another crystal's structure, and relaxing or resizing it with learned potentials"}, "ground_state": {"method": "r²SCAN", "program": "dft", "energy_above_hull_meV_per_atom": 147, "magnetic_order": "none"}, "notes_on_the_results": {"notes": ["Every transition is moved up by 0.25 eV, which makes the least direct gap 0.75 eV, as in HSE06. The band gap in HSE06 is 0.62 eV, and without phonons nothing is absorbed between the two.", "The transition across r²SCAN's least direct gap, at Γ, is forbidden or nearly so: its Kane energy 2|p|²/m is under 0.01 eV. The first transition at that point whose mean Kane energy is 1 eV or more lies 2.52 eV higher. But absorption is strong just above that gap, so the transition across the least direct gap doesn't describe the edge.", "Up to 8 eV, the mean ε₂, smoothed by 0.1 eV, has 5 peaks, of which the lowest in energy and the most prominent are 114 at 1.0 eV, 6.1 at 3.5 eV, 5.6 at 4.9 eV and 8.2 at 6.6 eV.", "Light of 589 nm lies above the direct gap, so the index there is the real part of a complex one, which we haven't tested and which can change fast with the wavelength. The index doesn't rise from 656 nm to 486, where it is 1.02 and 0.14, so it has no Abbe number.", "Sunlight (AM1.5G) offers 61.5 mA/cm² above the band gap of 0.62 eV, of which a film 500 nm thick on a mirror, with no reflection at its front, absorbs 56.6 by direct transitions. With only the radiative loss of a perfect absorber with that gap, a film's efficiency would be 18.1%.", "Where absorption is strong near so narrow a direct gap, a small error in that gap changes the index greatly, even at long wavelengths. So the index, the permittivity and any birefringence may be far off.", "Spin–orbit coupling, which is left out, narrows the least direct gap by 0.27 eV, and may move the onsets by as much. A solar cell's efficiency could be far from this one.", "The remaining notes are on the crystal's structure and ground state.", "In r²SCAN, a gap as narrow as this crystal's is often half the real one, or less."]}, "run_times": {"this_property": ["HSE06 single point with band energies (22 atoms, 4×4×4 k-mesh, bands at 4 k-points): 43 s on 16 vCPUs (AMD EPYC).", "HSE06 single point (22 atoms, 4×4×4 k-mesh): 27 s on 16 vCPUs (AMD EPYC).", "r²SCAN single point with independent-particle optics (22 atoms, 5×5×5 k-mesh, 183 bands, k·p interpolation between the k-points): 54 s on 4 vCPUs (AMD EPYC).", "r²SCAN single point with independent-particle optics (22 atoms, 5×5×5 k-mesh, 1 k-point for the optics, 48 empty bands): 19 s on 4 vCPUs (AMD EPYC).", "Together these used 24 vCPU-minutes."]}}